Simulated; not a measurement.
{"formula": "PbMgMn2Cl8", "space_group": "P2/m", "property": "band gap", "method": {"name": "HSE06, without phonons or spin–orbit coupling, but for the values that name the coupling", "program": "dft", "known_error": "In our tests on 44 magnetic insulators of 3d metals, HSE06 missed the measured gap, mostly an edge of absorption, by 0.7 eV on average, and was usually too wide."}, "notes": ["Whether the gap is direct is judged in the zone of the magnetic cell, which is twice as large as the crystal's primitive cell and folds its bands.", "Excitations within a partly filled d shell can absorb light far below this gap.", "That is with the moments along c, and is only an estimate, since a magnet's band edges may be other states in the two methods.", "The remaining notes are on the crystal's structure and ground state.", "r²SCAN+U+rVV10 can choose the wrong magnetic order, or give one to a crystal that really has none."], "values": {"band_gap_eV": 4.7, "gap_type": "indirect", "least_direct_gap_eV": 4.77, "band_gap_with_spin_orbit_eV": 4.17, "sizes_of_the_largest_moments_within_atomic_spheres_μB": {"Mn": 4.51}}, "structure": {"cell": {"a": 5.924, "b": 7.843, "c": 6.232, "beta": 91.08}, "sites": [["Pb", "1a", 0, 0, 0], ["Mg", "1b", 0, 0.5, 0], ["Mn", "2l", 0.5, 0.2615, 0.5], ["Cl", "2m", 0.2789, 0, 0.6343], ["Cl", "2n", 0.2611, 0.5, 0.6652], ["Cl", "4o", 0.2479, 0.2801, 0.1674]], "relaxed_in": "r²SCAN+U+rVV10 (U = 1.7 eV on Mn)", "starting_structure": "a calculated one from the Alexandria database"}, "ground_state": {"method": "r²SCAN+U+rVV10", "program": "dft", "energy_above_hull_meV_per_atom": 55, "band_gap_eV": 4.01, "band_gap_with_spin_orbit_eV": 3.48, "magnetic_order": "antiferromagnetic"}, "notes_on_the_results": {"notes": ["The gap with spin–orbit coupling is HSE06's, less the 0.53 eV that the coupling takes from the gap in r²SCAN+U+rVV10 on this structure."]}, "run_times": {"this_property": ["HSE06 single point with band energies (24 atoms, 12 k-points, bands at 5 k-points, spin-polarised): 1.7 min on 16 vCPUs (Intel Xeon)."]}}